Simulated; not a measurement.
{"formula": "Cu2HgGeSeS3", "space_group": "Cm", "property": "point defect", "of": {"defect": "interstitial H"}, "method": {"name": "HSE06 supercell at one k-point, with the atoms held where r²SCAN left them after a search in PBEsol, and corrected for its size", "program": "VASP 6.6.1, with our DFT code for the band gap and the permittivities, and pydefect 0.10.1 for the correction", "known_error": "Hydrogen's levels were 0.09 eV from measured ones on average in eight semiconductors."}, "notes": ["Charges from +1 to −1 were calculated, in a supercell of 48 atoms whose images lie 10.3 Å apart. There, at one mean-value k-point, away from Γ, VASP relaxed 14 defect structures with PBEsol, and then, with r²SCAN, the best at each charge that the defect held. A relaxation stops, often at its first step in the second functional, once it is predicted to gain under 4 meV more in the first or 8 meV in the second, and that gain is counted. One that runs out of steps may have up to 50 meV left. The size correction (after Kumagai and Oba) uses a static permittivity of 12.9 to 16.3 by axis, from our DFT code's perturbation theory with r²SCAN. That functional gives this crystal a direct gap of only 0.24 eV, so the permittivity is a rough one, from a coarse k-mesh that avoids the points of high symmetry.", "A shallow level's depth isn't the hybrid's own, since the model takes its mass and permittivity from the study in r²SCAN.", "The remaining notes are on the crystal's structure and ground state.", "r²SCAN puts Cu's and Ag's filled d levels too high, so such a compound's gap is typically 0.6 to 1.1 eV too narrow, and can close."], "caution": "Some of these results are doubtful; see the notes after them.", "structure": {"cell": {"a": 7.894, "b": 7.877, "c": 6.596, "beta": 126.21}, "sites": [["Cu", "4b", 0, 0.2351, 0], ["Hg", "2a", 0.4911, 0, 0.4839], ["Ge", "2a", 0.9815, 0, 0.4806], ["Se", "2a", 0.3548, 0, 0.7649], ["S", "2a", 0.8938, 0, 0.7505], ["S", "4b", 0.3546, 0.2751, 0.2156]], "relaxed_in": "r²SCAN", "starting_structure": "a calculated one from the Open Quantum Materials Database"}, "values": {"host_band_gap_eV": 0.94, "stable_charges": [1, 0], "transition_levels": [{"charges": "+1/0", "above_valence_band_eV": 0.94, "below_conduction_band_eV": 0.0, "kind": "shallow donor"}]}, "ground_state": {"method": "r²SCAN", "program": "our DFT code", "energy_above_hull_meV_per_atom": 24, "magnetic_order": "none"}, "notes_on_the_results": {"notes": ["VASP then ran HSE06 on two of the defect's structures and on the perfect cell, with the atoms held. Those are the states that were stable in r²SCAN or might become so, and the hybrid hasn't tested any other charge. The valence-band top is the perfect cell's highest level, moved by r²SCAN's step from its k-point to the true top, and the gap of 0.9 eV is HSE06's by our DFT code. These values leave out spin–orbit coupling, which hardly changes the ground state's gap.", "As the Fermi level rises through the gap, the defect's charge goes from +1 to 0. (+1/0) is shallow: no deeper state of its electron was found, and a hydrogen-like model with a calculated band mass of 0.11 free-electron masses binds it by under 0.01 eV. No negative state was found to be stable in the gap.", "Counting from the valence-band top, the study from r²SCAN's energies, in the same gap, has (+1/0) shallow, under 0.01 eV from the conduction-band bottom by a hydrogen-like model.", "At a charge of +1, it has 1 S at 1.39 Å, and one Cu atom has moved 0.7 Å away from it.", "In HSE06 some of the charge is in a band at a charge of 0, so that state is left out.", "These further numbers aren't settled. A state at a charge of 0 isn't counted, since some of the charge is in a band. If it is counted, then by HSE06's own states, at +1 and 0, (+1/0) lies 0.84 eV inside the conduction band. The energy of so spread an electron depends on the cell. At its one k-point, the perfect crystal's lowest empty level lies 1.01 eV above the conduction-band bottom, and the electron gains up to 0.13 eV by exchange with itself.", "Only its likeliest places were calculated, so a lower one may have been missed. With so narrow a gap in r²SCAN the bands are far from parabolic, so the band mass is rough, and so is a shallow level's depth. Only the nearest neighbours are listed, so longer bonds may be left out."]}, "run_times": {"this_property": ["Our DFT code, r²SCAN single point (8 atoms, 60 k-points): 10 s on 4 vCPUs (AMD EPYC).", "Our DFT code, HSE06 single point with band energies, 2 runs (8 atoms, 100 k-points): 84 s (bands at 3 k-points) and 1.8 min (bands at 5 k-points) on 16 vCPUs (AMD EPYC).", "Our DFT code, HSE06 single point (8 atoms, 100 k-points): 56 s on 16 vCPUs (AMD EPYC).", "Our DFT code, r²SCAN single point with band energies (8 atoms, 128 k-points, bands at 4 k-points): 15 s on 4 vCPUs (AMD EPYC).", "Our DFT code, r²SCAN DFPT permittivity and Born charges with their ground state (8 atoms, 60 k-points): 2.8 min on 16 vCPUs (AMD EPYC).", "Our DFT code, r²SCAN DFPT Γ-point phonons with their ground state (8 atoms, 60 k-points): 13 min on 16 vCPUs (AMD EPYC).", "pydefect, finite-size charge corrections, 15 runs: 2 to 3 s each on 4 vCPUs, summing to 32 s.", "Its runs, timed or not, include those on the perfect crystal, and the semilocal search for the defect's structures."]}}